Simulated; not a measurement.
{"material": "amorphous SiO₂/largely crystalline HfO₂ with an oxide layer of 75% Dy and 25% Nb", "family": "dipole layers between amorphous silica and largely crystalline hafnia", "design": {"dopant": "Dy", "codopant": "Nb", "share": 25}, "added_cations_1e14_per_cm2": {"Dy": 5.44, "Nb": 1.81}, "method": "Learned potentials made this structure. NEP89 quenched the two films, and PET-MAD relaxed them, and then, with every mass set to 25 u, melted the middle of the stack at 5000 K, held it at 3200 K for 4.5 ps, cooled it to 1400 K in 9 ps and then to 100 K, and relaxed it. r²SCAN in our DFT code at 500 eV (PAW, Γ point, dipole correction) then relaxed it for up to 12 steps, towards 0.12 eV/Å. Atoms tagged 0 stayed where the potentials put them, and those tagged 2 moved as one body. The undoped stacks' and crystalline oxides' values were calculated beforehand in our DFT code, with the same PAW files. A threshold shift is the vacuum step of a blank, which is the same stack with a layer of HfO₂, less this stack's. The learned potential is poor for open 4f shells, so it melted Y in place of Dy, and only the DFT relaxation tells the two apart. There Dy is trivalent, with its 4f electrons held in the core, so their levels are left out of the gap.", "check_against_measurements": "This method missed its check: for six elements, differences between mean shifts were 0.32 V off, where 0.25 was allowed and predicting no change gives 0.44. That supports a large change's direction, and not its size. The other quantities are unchecked. Measured with Dy alone, in other stacks: about −0.25 V from a 1 nm cap, of which an unknown share reached the interface (Van Elshocht et al., Journal of Vacuum Science and Technology B 27, 209, 2009). No measured shift was compared for Nb.", "limits": "There is no silicon channel, gate metal or fixed charge, and the layer was put at the interface by hand. The potentials have no explicit long-range electrostatics. PET-MAD's energies favour large dipoles more than r²SCAN's do, so it probably exaggerates differences between layers. The slab's free faces can set its gap. The melt's height is fixed by an assumed volume for each oxide, which the added thickness mostly repeats.", "note": "This is one small glass. Its step scatters from glass to glass by 0.6 to 1.2 V, depending on the layer, so only the mean of many is a prediction. A state's shares are as our DFT code divides it among the atoms, and another division would give other shares.", "caution": "Some of these results are doubtful; see the notes after them.", "zero_of_the_shifts": "The blank only adds HfO₂ to HfO₂, which should shift nothing, yet its vacuum step lies 0.26 ± 0.05 V from that of the stack with no layer, for an unknown cause. So the zero of these shifts is unsure by about that much, and those from the blank were mostly more negative than the measured ones.", "threshold_shift_of_all_cells_V": {"mean": -0.32, "standard_error": 0.066, "cells": 128, "mean_from_the_stack_with_no_layer": -0.056}, "r2SCAN": {"vacuum_step_hafnia_less_silica_eV": -1.381, "slab_gap_eV": 3.787, "highest_filled_state_shares": {"O": 0.96, "Si": 0.0, "Hf": 0.03, "Dy": 0.01, "Nb": 0.0}, "lowest_empty_state_shares": {"O": 0.35, "Si": 0.01, "Hf": 0.1, "Dy": 0.02, "Nb": 0.52}, "threshold_shift_V": -0.543, "largest_force_left_eV_per_angstrom": 0.103, "dopants": {"Dy": {"effective_coordination_number": 5.29, "oxygen_bond_angstrom": 2.262, "share_of_its_oxygens_on_Si": 0.36, "share_of_its_oxygens_on_Hf": 0.64}, "Nb": {"effective_coordination_number": 4.08, "oxygen_bond_angstrom": 1.871, "share_of_its_oxygens_on_Si": 0.33, "share_of_its_oxygens_on_Hf": 0.56}}, "Si_O_Si_bridges": 43, "oxygens_on_one_Si": 10, "O_O_bonds": 0}, "structure_from_the_learned_potentials": {"cell_angstrom": [10.5, 10.5, 29.0], "elements": "O O O O O Si O Si O O O O Si O Si O Si O Si O O O O Si O Si Si Si O Si O O O Si O Si Si O Si Si O O Si O O Si O Si O O O O O O O Si Si O O O O Si O O O O O O Si O O Si O O O O Hf O Hf Hf Hf Hf O O O O O O O Hf O O O O O O Hf O Hf Hf O O O O O O Hf O O O O Hf O Hf O O O Hf O Hf O O O O Hf O O O O O Hf Hf Hf O O Hf Hf O O Hf O Hf Hf Hf O O O Dy O Dy Dy O O O O O Nb O Dy O Dy O O O Dy Nb", "tags": "1110100010101001100111111110100100011111110100100011001110100000010000101121112222212122212111212212111121221121212122222211221222121111121121121111111111111111111111", "positions_angstrom": [[3.553, 2.393, 9.73], [2.337, 7.534, 9.609], [8.412, 7.436, 11.933], [7.817, 4.798, 7.824], [9.958, 1.066, 11.531], [1.522, 1.25, 6.074], [5.402, 3.393, 7.567], [4.64, 0.647, 6.205], [6.019, 0.038, 12.877], [2.52, 8.545, 5.254], [4.509, 4.687, 9.571], [1.077, 5.396, 6.554], [4.104, 0.919, 9.207], [9.558, 6.74, 7.786], [8.636, 4.002, 6.668], [9.291, 1.057, 8.954], [1.979, 6.58, 10.929], [3.071, 0.876, 5.96], [10.462, 2.067, 8.427], [2.488, 7.567, 12.117], [9.02, 9.288, 10.203], [7.717, 7.003, 9.447], [4.31, 8.629, 13.586], [9.831, 5.09, 11.508], [5.544, 9.833, 15.427], [8.482, 7.809, 13.509], [4.874, 10.106, 13.977], [1.106, 8.886, 5.971], [8.729, 5.135, 12.731], [4.436, 5.568, 5.572], [0.708, 10.421, 5.511], [0.684, 2.612, 9.76], [4.964, 9.688, 5.571], [10.241, 6.297, 6.366], [1.336, 2.779, 5.468], [6.22, 10.378, 11.266], [3.705, 3.838, 10.705], [7.567, 0.785, 11.074], [2.792, 7.938, 13.656], [8.999, 0.388, 10.377], [2.507, 5.01, 10.902], [9.206, 4.956, 9.999], [2.011, 4.146, 6.1], [9.88, 7.291, 14.261], [1.316, 8.785, 7.598], [4.153, 4.334, 8.052], [1.822, 1.82, 12.209], [5.995, 3.208, 6.043], [0.04, 7.7, 5.588], [4.352, 5.691, 7.193], [3.888, 7.568, 16.643], [0.397, 6.313, 11.31], [7.597, 3.036, 5.937], [9.241, 5.176, 5.699], [2.96, 10.235, 9.161], [0.596, 2.315, 11.353], [7.926, 8.12, 10.57], [9.753, 3.099, 7.409], [6.5, 8.865, 10.814], [5.626, 4.54, 5.178], [3.855, 8.33, 7.492], [4.02, 8.399, 5.863], [4.667, 7.1, 5.127], [5.421, 1.825, 5.439], [1.115, 1.322, 7.619], [5.035, 0.498, 10.453], [2.792, 3.655, 7.454], [5.012, 0.698, 7.789], [2.661, 8.774, 8.515], [3.067, 4.83, 5.058], [4.371, 3.547, 12.112], [8.626, 5.834, 8.754], [5.878, 8.358, 20.003], [5.479, 3.38, 19.27], [2.254, 2.038, 23.94], [1.946, 9.117, 14.419], [4.288, 9.53, 19.836], [8.868, 4.379, 15.625], [7.504, 8.436, 23.513], [2.252, 5.85, 22.418], [0.503, 8.437, 23.516], [0.504, 3.186, 23.515], [7.504, 6.963, 22.125], [0.356, 0.125, 18.231], [0.503, 9.688, 21.931], [9.087, 6.505, 17.229], [0.504, 1.715, 22.126], [5.754, 7.291, 23.939], [0.504, 4.438, 21.933], [2.669, 5.992, 16.344], [9.251, 9.73, 23.887], [3.708, 4.724, 17.782], [2.981, 3.95, 15.463], [10.463, 2.547, 17.435], [9.252, 2.038, 23.939], [9.371, 0.412, 20.347], [4.004, 8.436, 23.517], [7.502, 1.713, 22.125], [6.174, 0.517, 17.012], [5.753, 5.85, 22.417], [9.547, 9.284, 16.412], [9.388, 3.156, 19.661], [6.059, 5.632, 20.292], [8.767, 8.309, 19.638], [2.253, 7.289, 23.942], [8.579, 5.494, 19.552], [5.752, 0.6, 22.415], [9.253, 7.289, 23.941], [5.803, 0.438, 20.307], [10.121, 1.172, 14.793], [4.001, 4.436, 21.934], [0.408, 1.715, 19.576], [7.503, 9.687, 21.93], [7.152, 6.994, 19.163], [4.001, 9.686, 21.932], [6.284, 6.133, 17.592], [2.251, 9.731, 23.89], [2.252, 0.601, 22.416], [0.504, 6.964, 22.126], [9.253, 0.601, 22.414], [5.753, 2.04, 23.94], [5.752, 4.482, 23.892], [8.374, 9.385, 13.62], [1.292, 7.559, 16.816], [7.503, 3.185, 23.516], [4.003, 1.714, 22.126], [0.971, 4.883, 17.055], [4.003, 6.962, 22.129], [7.501, 4.437, 21.932], [2.25, 4.481, 23.892], [7.388, 3.862, 19.94], [9.254, 5.85, 22.417], [5.684, 4.125, 17.274], [1.939, 0.543, 20.354], [7.694, 0.934, 15.693], [9.466, 0.823, 16.693], [3.544, 4.243, 19.808], [9.253, 4.479, 23.889], [7.594, 3.751, 17.831], [7.566, 9.947, 19.706], [5.754, 9.731, 23.889], [9.504, 4.462, 17.803], [2.025, 3.032, 17.001], [4.003, 3.185, 23.517], [2.433, 5.686, 20.32], [7.841, 0.816, 18.198], [2.697, 6.54, 14.451], [5.975, 7.664, 16.084], [2.563, 8.723, 19.131], [0.482, 9.057, 19.844], [8.271, 1.016, 13.609], [2.138, 2.934, 19.077], [6.833, 8.946, 17.726], [10.499, 3.68, 11.96], [2.132, 1.186, 16.249], [3.933, 0.903, 14.041], [7.692, 4.722, 14.311], [5.899, 4.82, 15.255], [4.674, 3.103, 14.187], [5.33, 2.311, 16.451], [1.665, 0.764, 14.097], [4.4, 10.392, 17.995], [7.366, 6.918, 14.36], [7.083, 3.046, 13.714], [2.626, 9.498, 17.045], [10.069, 7.593, 16.123]]}, "structure_after_r2SCAN": {"cell_angstrom": [10.5, 10.5, 29.0], "elements": "O O O O O Si O Si O O O O Si O Si O Si O Si O O O O Si O Si Si Si O Si O O O Si O Si Si O Si Si O O Si O O Si O Si O O O O O O O Si Si O O O O Si O O O O O O Si O O Si O O O O Hf O Hf Hf Hf Hf O O O O O O O Hf O O O O O O Hf O Hf Hf O O O O O O Hf O O O O Hf O Hf O O O Hf O Hf O O O O Hf O O O O O Hf Hf Hf O O Hf Hf O O Hf O Hf Hf Hf O O O Dy O Dy Dy O O O O O Nb O Dy O Dy O O O Dy Nb", "tags": "1110100010101001100111111110100100011111110100100011001110100000010000101121112222212122212111212212111121221121212122222211221222121111121121121111111111111111111111", "positions_angstrom": [[3.568, 2.391, 9.712], [2.354, 7.512, 9.573], [8.478, 7.435, 11.862], [7.817, 4.798, 7.824], [10.062, 1.003, 11.458], [1.522, 1.25, 6.074], [5.402, 3.393, 7.567], [4.64, 0.647, 6.205], [6.159, 0.067, 12.831], [2.52, 8.545, 5.254], [4.534, 4.689, 9.56], [1.077, 5.396, 6.554], [4.119, 0.916, 9.208], [9.558, 6.74, 7.786], [8.636, 4.002, 6.668], [9.299, 1.046, 8.908], [2.028, 6.559, 10.896], [3.071, 0.876, 5.96], [10.462, 2.067, 8.427], [2.558, 7.57, 12.053], [9.069, 9.258, 10.126], [7.692, 6.982, 9.429], [4.452, 8.647, 13.458], [9.895, 5.061, 11.452], [5.659, 9.852, 15.36], [8.625, 7.805, 13.431], [5.007, 10.111, 13.907], [1.106, 8.886, 5.971], [8.772, 5.148, 12.63], [4.436, 5.568, 5.572], [0.708, 10.421, 5.511], [0.696, 2.642, 9.729], [4.964, 9.688, 5.571], [10.241, 6.297, 6.366], [1.336, 2.779, 5.468], [6.291, 10.403, 11.22], [3.746, 3.823, 10.69], [7.646, 0.788, 11.005], [2.956, 7.924, 13.571], [9.063, 0.352, 10.323], [2.544, 4.984, 10.894], [9.259, 4.945, 9.954], [2.011, 4.146, 6.1], [10.062, 7.3, 14.099], [1.316, 8.785, 7.598], [4.153, 4.334, 8.052], [1.919, 1.835, 12.11], [5.995, 3.208, 6.043], [0.04, 7.7, 5.588], [4.352, 5.691, 7.193], [4.121, 7.552, 16.528], [0.453, 6.286, 11.275], [7.597, 3.036, 5.937], [9.241, 5.176, 5.699], [2.978, 10.224, 9.18], [0.651, 2.301, 11.31], [7.956, 8.118, 10.522], [9.753, 3.099, 7.409], [6.549, 8.889, 10.766], [5.626, 4.54, 5.178], [3.855, 8.33, 7.492], [4.02, 8.399, 5.863], [4.667, 7.1, 5.127], [5.421, 1.825, 5.439], [1.115, 1.322, 7.619], [5.083, 0.52, 10.438], [2.792, 3.655, 7.454], [5.012, 0.698, 7.789], [2.661, 8.774, 8.515], [3.067, 4.83, 5.058], [4.467, 3.535, 12.062], [8.626, 5.834, 8.754], [6.146, 8.314, 19.853], [5.751, 3.341, 19.126], [2.55, 1.993, 23.779], [2.107, 9.086, 14.359], [4.542, 9.481, 19.679], [9.074, 4.358, 15.49], [7.8, 8.39, 23.352], [2.548, 5.804, 22.257], [0.799, 8.392, 23.354], [0.8, 3.14, 23.354], [7.8, 6.917, 21.964], [0.631, 0.098, 18.071], [0.799, 9.642, 21.77], [9.325, 6.492, 17.068], [0.8, 1.669, 21.964], [6.051, 7.246, 23.778], [0.8, 4.392, 21.771], [2.912, 5.98, 16.238], [9.547, 9.684, 23.725], [3.977, 4.716, 17.649], [3.182, 3.942, 15.337], [10.694, 2.53, 17.293], [9.548, 1.993, 23.778], [9.67, 0.354, 20.189], [4.3, 8.39, 23.355], [7.798, 1.668, 21.964], [6.391, 0.536, 16.927], [6.049, 5.804, 22.256], [9.764, 9.265, 16.275], [9.661, 3.097, 19.536], [6.35, 5.57, 20.143], [9.034, 8.27, 19.472], [2.549, 7.244, 23.78], [8.869, 5.442, 19.411], [6.048, 0.555, 22.254], [9.549, 7.244, 23.779], [6.084, 0.393, 20.141], [10.293, 1.168, 14.675], [4.297, 4.39, 21.773], [0.692, 1.679, 19.425], [7.799, 9.641, 21.768], [7.432, 6.943, 19.046], [4.297, 9.64, 21.771], [6.548, 6.128, 17.463], [2.547, 9.685, 23.728], [2.549, 0.555, 22.255], [0.8, 6.918, 21.965], [9.549, 0.556, 22.253], [6.049, 1.994, 23.779], [6.049, 4.436, 23.73], [8.483, 9.378, 13.549], [1.521, 7.534, 16.681], [7.799, 3.14, 23.354], [4.3, 1.668, 21.965], [1.216, 4.867, 16.948], [4.299, 6.917, 21.968], [7.797, 4.391, 21.771], [2.546, 4.435, 23.731], [7.687, 3.778, 19.797], [9.55, 5.805, 22.255], [5.947, 4.121, 17.16], [2.226, 0.5, 20.194], [7.888, 0.901, 15.592], [9.678, 0.803, 16.58], [3.823, 4.204, 19.655], [9.549, 4.434, 23.728], [7.854, 3.727, 17.7], [7.841, 9.911, 19.555], [6.05, 9.686, 23.727], [9.755, 4.461, 17.656], [2.253, 3.01, 16.859], [4.299, 3.14, 23.355], [2.716, 5.645, 20.165], [8.093, 0.834, 18.089], [2.932, 6.516, 14.343], [6.208, 7.698, 16.003], [2.821, 8.688, 18.976], [0.74, 9.034, 19.683], [8.422, 1.022, 13.522], [2.414, 2.893, 18.925], [7.078, 8.991, 17.594], [10.515, 3.636, 11.938], [2.33, 1.17, 16.1], [4.056, 0.898, 13.935], [7.838, 4.699, 14.232], [6.059, 4.816, 15.151], [4.856, 3.07, 14.111], [5.542, 2.312, 16.331], [1.813, 0.728, 13.976], [4.617, 10.382, 17.869], [7.549, 6.903, 14.313], [7.223, 3.015, 13.641], [2.854, 9.488, 16.902], [10.307, 7.583, 15.965]]}, "notes_on_the_results": {"known_limit": "Where our DFT code holds a lanthanide's 4f shell in the core, it uses pslibrary's PAW files with an added f projector. That projector was set by agreement with VASP, so a repeat in VASP isn't wholly independent. "}, "run_times": ["melt and quench of 2 cells with the learned potential PET-MAD, 64 runs (166 atoms): 2,020 to 5,031 s each on 4 vCPUs (AMD EPYC, Intel Xeon).", "r²SCAN relaxation in our DFT code, 128 runs (166 atoms): 117 to 952 s each on 16 vCPUs (AMD EPYC, Intel Xeon).", "HSE06 single point in our DFT code, 4 runs (166 atoms): 514 to 1,185 s each on 16 vCPUs (AMD EPYC, Intel Xeon)."]}